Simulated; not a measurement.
{"formula": "RbBiHgF6", "space_group": "P312", "property": "Bader charges", "method": {"name": "r²SCAN, with Bader's analysis of the density", "program": "our DFT code", "known_error": "In our tests on over 100 crystals, our DFT code's and VASP's mean charges of an element differed by 0.01 e in the median, and by about 0.3 e at most, in perchlorates, where our DFT code's match a calculation with all the electrons."}, "notes": ["A Bader charge is not an oxidation state: in a salt it's usually smaller, and in an alloy it also counts how the atoms share the space.", "Our own script averages the atoms' charges, and gives any maximum of the density on a bond between two like atoms of a non-metal or metalloid to those atoms.", "The values leave out spin–orbit coupling.", "The remaining notes are on the crystal's structure and ground state.", "Without spin–orbit coupling, the gap in r²SCAN of a compound of Pb, Bi or Po can be far wider than the real one, as it is in PbTe and Bi₂Te₃.", "With spin–orbit coupling a gap in r²SCAN is usually too narrow, so it needn't be nearer the real one than the gap without."], "values": {"mean_charges_e": {"Rb": 0.93, "Bi": 2.24, "Hg": 1.32, "F": -0.75}, "mean_basin_volumes_Å3": {"Rb": 28.4, "Bi": 18.3, "Hg": 19.5, "F": 18.4}}, "structure": {"cell": {"a": 6.251, "c": 5.611}, "sites": [["Rb", "1a", 0, 0, 0], ["Bi", "1d", "1/3", "2/3", 0.5], ["Hg", "1f", "2/3", "1/3", 0.5], ["F", "6l", 0.0061, 0.376, 0.7088]], "relaxed_in": "r²SCAN", "starting_structure": "a calculated one from the Alexandria database"}, "ground_state": {"method": "r²SCAN", "program": "our DFT code", "energy_above_hull_meV_per_atom": 79, "magnetic_order": "none"}, "notes_on_the_results": {"notes": ["The basins leave out 7% of the cell, where the density is under 0.001 electrons per bohr³."]}, "run_times": {"this_property": ["Our DFT code, r²SCAN single point with Bader charges (9 atoms, 252 k-points): 26 s on 4 vCPUs (Intel Xeon)."]}}